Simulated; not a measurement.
{"formula": "NaPb2MnCl8", "space_group": "P2/m", "property": "Bader charges", "method": {"name": "r²SCAN+U+rVV10 (U = 1.7 eV on Mn), with Bader's analysis of the density", "program": "our DFT code", "known_error": "In our tests on over 100 crystals, our DFT code's and VASP's mean charges of an element differed by 0.01 e in the median, and by about 0.3 e at most, in perchlorates, where our DFT code's match a calculation with all the electrons."}, "notes": ["A Bader charge is not an oxidation state: in a salt it's usually smaller, and in an alloy it also counts how the atoms share the space.", "Our own script averages the atoms' charges, and gives any maximum of the density on a bond between two like atoms of a non-metal or metalloid to those atoms.", "Electrons between the atoms, as in an electride, count as an atom's unless the density has a maximum there.", "The values leave out spin–orbit coupling.", "The remaining notes are on the crystal's structure and ground state.", "r²SCAN+U+rVV10 can choose the wrong magnetic order, or give one to a crystal that really has none."], "caution": "The crystal's structure or ground state is in some doubt; see the notes after the results.", "structure": {"cell": {"a": 6.164, "b": 8.179, "c": 6.448, "beta": 91.19}, "sites": [["Na", "1a", 0, 0, 0], ["Pb", "2l", 0.5, 0.2552, 0.5], ["Mn", "1b", 0, 0.5, 0], ["Cl", "2m", 0.2576, 0, 0.66], ["Cl", "2n", 0.2254, 0.5, 0.6864], ["Cl", "4o", 0.2248, 0.2798, 0.1463]], "relaxed_in": "r²SCAN+U+rVV10 (U = 1.7 eV on Mn)", "starting_structure": "a calculated one from the Alexandria database"}, "values": {"mean_charges_e": {"Na": 0.89, "Pb": 1.38, "Mn": 1.55, "Cl": -0.65}, "mean_basin_volumes_Å3": {"Na": 9.5, "Pb": 23.0, "Mn": 10.3, "Cl": 32.1}}, "ground_state": {"method": "r²SCAN+U+rVV10", "program": "our DFT code", "energy_above_hull_meV_per_atom": 68, "magnetic_order": "ferromagnetic", "kind_of_order_is_decided_in_this_method": false}, "notes_on_the_results": {"notes": ["The remaining notes are on the crystal's structure and ground state.", "The magnetic order is undecided, since the lowest states are too close to rank with confidence.", "The ground state's Fermi level lies about 0.5 eV below a gap of about 3.1 eV, with 1 hole between them for every 12 atoms.", "The crystal comes out as a metal with its U, which suits insulators: a U favours moments, and an order of charges or orbitals that would open a gap can be missed."]}, "run_times": {"this_property": ["Our DFT code, r²SCAN+U+rVV10 single point with Bader charges (12 atoms, 256 k-points, spin-polarised): 33 s on 16 vCPUs (AMD EPYC)."]}}